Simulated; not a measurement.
{"formula": "SrPt2In2", "space_group": "C2/m", "property": "Bader charges", "method": {"name": "r²SCAN, with Bader's analysis of the density", "program": "our DFT code", "known_error": "In our tests on over 100 crystals, our DFT code's and VASP's mean charges of an element differed by 0.01 e in the median, and by about 0.3 e at most, in perchlorates, where our DFT code's match a calculation with all the electrons."}, "notes": ["A Bader charge is not an oxidation state: in a salt it's usually smaller, and in an alloy it also counts how the atoms share the space.", "Our own script averages the atoms' charges, and gives any maximum of the density on a bond between two like atoms of a non-metal or metalloid to those atoms.", "Electrons between the atoms, as in an electride, count as an atom's unless the density has a maximum there.", "The values leave out spin–orbit coupling."], "caution": "The crystal's structure or ground state is in some doubt; see the notes after the results.", "structure": {"cell": {"a": 10.568, "b": 4.476, "c": 5.298, "beta": 107.39}, "sites": [["Sr", "2a", 0, 0, 0], ["Pt", "4i", 0.2649, 0, 0.8536], ["In", "4i", 0.348, 0, 0.4147]], "relaxed_in": "r²SCAN", "starting_structure": "a calculated one, made by putting other elements into a structure from the Materials Project or the Crystallography Open Database and relaxing it with the learned potential PET-OMat"}, "values": {"mean_charges_e": {"Sr": 1.45, "Pt": -1.13, "In": 0.4}, "mean_basin_volumes_Å3": {"Sr": 19.4, "Pt": 26.4, "In": 23.6}}, "ground_state": {"method": "r²SCAN", "program": "our DFT code", "energy_above_hull_meV_per_atom": 31, "magnetic_order": "none"}, "notes_on_the_results": {"notes": ["The remaining notes are on the crystal's structure and ground state.", "The crystal lies 31 meV per atom above another structure of this formula, one from Alexandria in space group P2_1/m."]}, "run_times": {"this_property": ["Our DFT code, r²SCAN single point with Bader charges (5 atoms, 768 k-points): 48 s on 4 vCPUs (Intel Xeon)."]}}